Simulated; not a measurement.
{"formula": "Sb2O3", "space_group": "Pccn", "property": "point defect", "of": {"defect": "Al on Sb's site"}, "method": {"name": "r²SCAN supercell at one k-point, searched from several starting structures in PBEsol, corrected for its size, and set against HSE06's band edges", "program": "VASP 6.6.1, with our DFT code for the band edges and the permittivity, and pydefect 0.10.1 for the correction", "known_error": "This sort of defect wasn't checked systematically, but donors' levels deeper than 0.1 eV were 0.4 eV from measured ones on average, and anion vacancies' 0.6 eV; formation energies were 0.5 eV off for Schottky and Frenkel pairs, nearly all in halides, and a like calculation of neutral oxygen vacancies was 0.8 eV off."}, "notes": ["O₂ is taken as no richer than at 1000 K and 1 bar, and all else is at 0 K.", "The remaining notes are on the crystal's structure and ground state.", "The gap in r²SCAN is typically 20 to 30% too narrow, by our tests."], "caution": "Some of these results are doubtful; see the notes after them.", "structure": {"cell": {"a": 5.029, "b": 12.519, "c": 5.438}, "sites": [["Sb", "8e", 0.0465, 0.1274, 0.1786], ["O", "4c", 0.25, 0.25, 0.5247], ["O", "8e", 0.152, 0.0592, 0.8567]], "relaxed_in": "r²SCAN", "starting_structure": "a measured one from the Crystallography Open Database"}, "values": {"host_band_gap_eV": 3.19, "stable_charges": [0, -2], "further_charges_may_be_stable": true, "transition_levels": [{"charges": "0/-2", "above_valence_band_eV": 2.68, "below_conduction_band_eV": 0.52}], "formation_energy_with_fermi_level_at_valence_band_top_eV": {"0": 1.52, "-1": 4.7, "-2": 6.88}, "formation_energy_with_fermi_level_in_mid_gap_eV": 1.52, "growth_for_these_energies": {"favours_the_defect": "most", "chemical_potentials_from_elements_at_0_K_eV": {"Al": -4.86, "Sb": 0.0}, "in_equilibrium_with": ["solid AlSbO₃ from Alexandria"]}}, "ground_state": {"method": "r²SCAN", "program": "our DFT code", "energy_above_hull_meV_per_atom": 0, "magnetic_order": "none"}, "notes_on_the_results": {"notes": ["Charges from 0 to −2 were calculated, in a supercell of 80 atoms whose images lie 10.9 Å apart. There, at one mean-value k-point, away from Γ, VASP relaxed eight defect structures with PBEsol, and then, with r²SCAN, the best at each charge that the defect held. A relaxation stops, often at its first step in the second functional, once it is predicted to gain under 4 meV more in the first or 8 meV in the second, and that gain is counted. One that runs out of steps may have up to 50 meV left. The size correction (after Kumagai and Oba) uses a static permittivity taken as 13 to over 200 by axis. In our DFT code's perturbation theory with r²SCAN a polar vibration is too near zero in frequency to fix the permittivity, and that vibration is taken as real and very soft.", "Aligned by the mean electrostatic potential, HSE06's valence-band top lies 0.38 eV below r²SCAN's, and its conduction-band bottom 0.20 eV above r²SCAN's, whose gap is 2.61 eV with the supercell's settings. These values leave out spin–orbit coupling, which hardly changes the ground state's gap. Unless it is said below, a deep level stays put while those edges move, so its depth changes by that edge's shift.", "The level (0/−2) takes more than one electron at once (negative U), and there the charge −1 lies 0.50 eV higher.", "At a charge of −2, it has 4 O at 1.79 to 2.05 Å, where Sb had 3 O at 1.99 to 2.03 Å, and lies 0.3 Å off the site, and one Sb atom has moved 1.1 Å towards the defect's site. At a charge of 0, it has 4 O at 1.76 to 1.89 Å, where Sb had 3 O at 1.99 to 2.03 Å, and lies 0.7 Å off the site, and one O atom has moved 1.1 Å towards the defect's site.", "No run was made at a positive charge, since the search stops where PBEsol shows no level of the defect's own for more holes, so such a state isn't ruled out.", "Only the nearest neighbours are listed, so longer bonds may be left out. HSE06 often makes so wide a gap too narrow, by a few tenths of an eV or, in the widest, by over 2 eV, so levels may lie further from one edge or both than is given, and one just inside the true gap may be missed. The edges' error also passes into the formation energies of charged states, and of those with a shallow or localised carrier.", "Another form of this crystal is 2 meV per atom lower, so this one may be unstable to a distortion that this supercell can't hold.", "The remaining notes are on the crystal's structure and ground state.", "The crystal's relaxation moved far from the starting structure."]}, "run_times": {"this_property": ["Our DFT code, r²SCAN single point, 2 runs (20 atoms): 8 s (36 k-points) and 15 s (120 k-points) on 4 vCPUs (AMD EPYC).", "Our DFT code, HSE06 single point (20 atoms, 36 k-points): 53 s on 16 vCPUs (AMD EPYC).", "Our DFT code, r²SCAN single point with band energies (20 atoms, 64 k-points, bands at 4 k-points): 12 s on 4 vCPUs (AMD EPYC).", "Our DFT code, r²SCAN DFPT Γ-point phonons, permittivity and Born charges with their ground state (20 atoms, 48 k-points, further k-points of its own for the field's response): 69 s on 16 vCPUs (AMD EPYC).", "Our DFT code, r²SCAN DFPT Γ-point phonons with their ground state (20 atoms, 160 k-points): 1.7 min on 16 vCPUs (AMD EPYC).", "pydefect, finite-size charge corrections, 15 runs: 3 to 17 s each on 4 vCPUs, summing to 1.9 min.", "Its runs, timed or not, include those on the perfect crystal, and any on an element, but not those behind its hull of competing phases."]}}